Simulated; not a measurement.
{"formula": "K2Zr3OF12", "space_group": "R-3m", "property": "spin–orbit splittings at the band edges", "method": {"name": "r²SCAN with spin–orbit coupling", "program": "dft", "known_error": "In our tests on 11 semiconductors with no atom heavier than tellurium, r²SCAN's split-off energies were typically 5% under the measured ones (in Carrier and Wei, arXiv:cond-mat/0403409), while its gaps are usually too narrow, and its spin splittings have had only one test against measurement (Sakano et al., arXiv:1205.3005)."}, "notes": ["The bands, and so the gap, were made self-consistent with spin–orbit coupling, with no atom moved.", "The crystal has an inversion, which with time reversal keeps every level twofold, so no band's spins are split.", "Coordinates of k are in the reciprocal axes of the conventional cell.", "The remaining notes are on the crystal's structure and ground state.", "The gap of a halide in r²SCAN is typically 25 to 35% too narrow, by our tests."], "structure": {"cell": {"a": 7.697, "c": 28.701}, "sites": [["K", "3a", 0, 0, 0], ["K", "3b", 0, 0, 0.5], ["K", "6c", 0, 0, 0.1371], ["Zr", "18h", 0.1513, 0.8487, 0.2707], ["O", "6c", 0, 0, 0.286], ["F", "18f", 0.349, 0, 0], ["F", "18h", 0.1118, 0.8882, 0.5914], ["F", "18h", 0.1442, 0.8558, 0.2016], ["F", "18h", 0.162, 0.838, 0.9228]], "relaxed_in": "r²SCAN", "starting_structure": "a measured one from the Crystallography Open Database"}, "values": {"r²SCAN_gap_without_the_coupling_eV": 6.34, "r²SCAN_gap_with_the_coupling_eV": 6.33, "valence_top_at": "near k = (0.21, 0.06, 1.4)", "conduction_bottom_at": "zone-boundary point k = (0, 0, 1.5)", "valence_spin_splitting_meV": 0, "valence_spin_splitting_coefficient_α_eV_Å": 0, "conduction_spin_splitting_meV": 0, "conduction_spin_splitting_coefficient_α_eV_Å": 0}, "ground_state": {"method": "r²SCAN", "program": "dft", "energy_above_hull_meV_per_atom": 0, "magnetic_order": "none"}, "notes_on_the_results": {"notes": ["Without the coupling, neither edge is a threefold level that lies clear of the other bands, so no split-off energy is given."]}, "run_times": {"this_property": ["r²SCAN+SOC single point with band energies (36 atoms, 25 k-points, with a search for the band edges over many further k-points): 36 s on 16 vCPUs (AMD EPYC)."]}}